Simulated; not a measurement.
{"formula": "Mg2Rh2Ge", "space_group": "P4/mbm", "property": "optical response and colour of a metal", "method": {"name": "r²SCAN", "program": "dft", "known_error": "In our tests on 21 metals, its reflectance near 633 nm missed the measured one by 4 percentage points in the median, but by 19 to 28 in copper, TiN and AuAl₂, and in an earlier test by 38 in VN."}, "notes": ["The spectrum is that of independent particles, without local fields or spin–orbit coupling. The free electrons' damping isn't calculated, but taken as 0.1 eV. The transitions between bands are smeared by 0.1 eV, and their lifetimes, which would smooth peaks and dips, are left out.", "A reflectance is a flat surface's at normal incidence, and the colour is that of its mirror reflection in daylight. They and ε are means over polarisations. The film is free-standing and has that mean ε, and the sunlight is AM1.5G. The sphere is far smaller than the wavelength, and a value for a range is a mean over photon energy.", "The lowest plasmon is taken as the first energy at which ε₁ rises through zero with an ε₂ under 2, or under 5 if that zero is sharp. The strongest peak of energy loss can lie far higher. Over 8 eV ε₁ often grazes zero, so the plasmon can be many eV wide, and another zero could have counted. Its energy hasn't been tested against measurement."], "values": {"unscreened_plasma_energy_of_free_electrons_eV": 4.79, "least_unscreened_plasma_energy_over_polarisations_eV": 3.82, "polarisation_of_plasmon_and_onset": "along c", "lowest_plasmon_eV": 14.24, "interband_onset_eV": null, "reflectance_percent": {"450 nm": 48, "550 nm": 50, "633 nm": 52, "650 nm": 53}, "permittivity_at_633_nm": {"ε1": 4.4, "ε2": 14}, "interband_ε2": {"0.5 eV": 15, "0.75 eV": 15, "1 eV": 13, "1.25 eV": 7.1, "1.5 eV": 8.9, "2 eV": 13, "3 eV": 14, "5 eV": 8.3}, "colour_CIELAB": {"L*": 76, "a*": 0, "b*": 2, "C*": 2}, "sunlight_absorbed_by_an_opaque_piece_percent": 46, "daylight_through_a_10_nm_film_percent": 29, "width_of_hyperbolic_range_eV": 0.3, "absorption_of_a_small_sphere_in_water_um2_per_um3": {"400 to 700 nm": 20, "700 to 1350 nm": 6.1}, "mean_interband_ε2_from_800_to_2500_nm": 11}, "structure": {"cell": {"a": 6.243, "c": 4.233}, "sites": [["Mg", "4g", 0.1625, 0.6625, 0], ["Rh", "4h", 0.3507, 0.8507, 0.5], ["Ge", "2b", 0, 0, 0.5]], "relaxed_in": "r²SCAN", "starting_structure": "a calculated one from the Open Quantum Materials Database"}, "ground_state": {"method": "r²SCAN", "program": "dft", "energy_above_hull_meV_per_atom": 24, "magnetic_order": "none"}, "notes_on_the_results": {"notes": ["The free electrons' plasma energy is 4.79 eV (3.8 across c and 6.3 along c). The plasmon is given for light polarised along c, where the crystal conducts best. That polarisation's ε₁ first rises through zero at 3.00 eV, but with an ε₂ of 4.4 that is too damped to count as a plasmon. With such a loss a zero counts only if its width is under a fifth of its energy, and this one's width is 1.54 eV. The lowest zero that is sharp, or has little loss, is the plasmon at 14.24 eV.", "Up to 8 eV, the mean ε₂ of the transitions between bands has local peaks of 16 at 2.7 eV and 4.8 at 7.4 eV. For light polarised along c, the ε₂ of the transitions between bands is already over 1 at 0.3 eV, the lowest energy that is looked at, so no onset is given. A clear window, in which it stays under 1 just above the plasmon, is looked for only where the plasmon lies under 5 eV.", "At 633 nm, by axis, ε is 10 + 17i across c and −7.1 + 7.2i along c. Depending on the polarisation, it reflects 46% across c and 64% along c, a contrast of 18 points.", "The absorption of a small sphere of it in water has no strong, clear peak between 0.5 and 5 eV, but rises to 54 μm² per μm³ by 5 eV. The sphere's plasmon needs ε₁ near −3.5 and a small ε₂.", "From 1.27 eV to 1.57 eV the crystal is hyperbolic: ε₁ is negative for one polarisation and positive for another, and in both larger in size than ε₂. The loss matters least at 1.46 eV, where ε is 15 + 9.2i across c and −12 + 7.7i along c. Its lower end is set by the positive ε₁, and just beyond it ε is 7.6 + 7.8i across c. Its upper end is set by the negative ε₁, and just beyond it ε is −9.4 + 9.5i along c."]}, "run_times": {"this_property": ["r²SCAN single point with independent-particle optics (10 atoms, 350 k-points, 175-point k-mesh for the optics, 140 bands, k·p interpolation between the k-points): 89 s on 4 vCPUs (AMD EPYC)."]}}